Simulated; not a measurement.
{"formula": "La2Cu5Si3", "space_group": "Ibam", "property": "optical response and colour of a metal", "method": {"name": "r²SCAN", "program": "dft", "known_error": "In our tests on 21 metals, its reflectance near 633 nm missed the measured one by 4 percentage points in the median, but by 19 to 28 in copper, TiN and AuAl₂, and in an earlier test by 38 in VN."}, "notes": ["The spectrum is that of independent particles, without local fields or spin–orbit coupling. The free electrons' damping isn't calculated, but taken as 0.1 eV. The transitions between bands are smeared by 0.1 eV, and their lifetimes, which would smooth peaks and dips, are left out.", "A reflectance is a flat surface's at normal incidence, and the colour is that of its mirror reflection in daylight. They and ε are means over polarisations. The film is free-standing and has that mean ε, and the sunlight is AM1.5G. The sphere is far smaller than the wavelength, and a value for a range is a mean over photon energy. The dip is the lowest clear local minimum from 390 to 750 nm, and its place is only rough.", "r²SCAN puts the filled d bands of Cu too high, so any transitions from them begin too low, in a true metal by some tenths of an eV. r²SCAN misplaces the f levels of La, so the transitions from or to them are unreliable.", "The lowest plasmon is taken as the first energy at which ε₁ rises through zero with an ε₂ under 2, or under 5 if that zero is sharp. The strongest peak of energy loss can lie far higher. Over 8 eV ε₁ often grazes zero, so the plasmon can be many eV wide, and another zero could have counted. Its energy hasn't been tested against measurement."], "structure": {"cell": {"a": 9.756, "b": 11.789, "c": 5.951}, "sites": [["La", "8j", 0.2495, 0.3747, 0], ["Cu", "4a", 0, 0, 0.25], ["Cu", "8g", 0, 0.2423, 0.25], ["Cu", "8j", 0.1252, 0.619, 0], ["Si", "4b", 0.5, 0, 0.25], ["Si", "8j", 0.1298, 0.126, 0]], "relaxed_in": "r²SCAN", "starting_structure": "a calculated one from the Alexandria database"}, "values": {"unscreened_plasma_energy_of_free_electrons_eV": 3.37, "least_unscreened_plasma_energy_over_polarisations_eV": 3.25, "polarisation_of_plasmon_and_onset": "none, as they are those of the mean ε", "lowest_plasmon_eV": 14.31, "interband_onset_eV": null, "reflectance_percent": {"450 nm": 42, "550 nm": 41, "633 nm": 48, "650 nm": 51}, "permittivity_at_633_nm": {"ε1": -2.5, "ε2": 10}, "dip_in_reflectance": {"wavelength_nm": 520, "reflectance_percent": 40}, "interband_ε2": {"0.5 eV": 95, "0.75 eV": 45, "1 eV": 32, "1.25 eV": 22, "1.5 eV": 14, "2 eV": 9.7, "3 eV": 12, "5 eV": 8.5}, "plasmonic_quality_−ε1/ε2_at_633_nm": 0.25, "colour_CIELAB": {"L*": 71, "a*": 5, "b*": 0, "C*": 5}, "sunlight_absorbed_by_an_opaque_piece_percent": 42, "daylight_through_a_10_nm_film_percent": 40, "width_of_hyperbolic_range_eV": 0.0, "absorption_of_a_small_sphere_in_water_um2_per_um3": {"400 to 700 nm": 20, "700 to 1350 nm": 6.9}, "mean_interband_ε2_from_800_to_2500_nm": 36}, "ground_state": {"method": "r²SCAN", "program": "dft", "energy_above_hull_meV_per_atom": 41, "magnetic_order": "none"}, "notes_on_the_results": {"notes": ["The free electrons' plasma energy is 3.37 eV (3.3 along a, 3.4 along b and 3.5 along c). The mean ε₁ first rises through zero at 2.12 eV, but with an ε₂ of 9.9 that is too damped to count as a plasmon. The lowest zero that is sharp, or has little loss, is the plasmon at 14.31 eV.", "Up to 8 eV, the mean ε₂ of the transitions between bands has a local peak of 12 at 3.0 eV. It is already over 1 at 0.3 eV, the lowest energy that is looked at, so no onset is given. A clear window, in which it stays under 1 just above the plasmon, is looked for only where the plasmon lies under 5 eV.", "At 633 nm, depending on the polarisation, it reflects 47% along a, 52% along b and 46% along c, a contrast of 6 points.", "The absorption of a small sphere of it in water has no strong, clear peak between 0.5 and 5 eV, but rises to 56 μm² per μm³ by 5 eV. The sphere's plasmon needs ε₁ near −3.5 and a small ε₂.", "From 3.10 eV to 3.77 eV, ε₁ is negative for one polarisation and positive for another, and that is the widest of several such stretches. But to count as hyperbolic it has to be larger in size than ε₂ in both, and no such range is 0.05 eV wide. Within that stretch it comes nearest at 3.40 eV, where ε is 2.0 + 9.9i along a, −1.2 + 10i along b and −0.50 + 10i along c."]}, "run_times": {"this_property": ["r²SCAN single point with independent-particle optics (20 atoms, 192 k-points, 96-point k-mesh for the optics, 279 bands, k·p interpolation between the k-points): 1.7 min on 16 vCPUs (Intel Xeon)."]}}